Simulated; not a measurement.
{"formula": "Ta4Mn3Fe", "space_group": "Pmmm", "property": "relaxed structure and formation energy", "method": {"name": "r²SCAN", "program": "our DFT code", "known_error": "On magnetic metals in our tests, it missed measured formation enthalpies by 0.08 eV per atom and volumes by 2% on average. Its competing phases and elements may have used any of our builds. Put on one zero, their energies agreed within 0.13 meV per atom in nine of ten, but about one magnetic run in fifty ended in another state."}, "notes": ["A learned potential took the relaxation's first steps, and DFT finished it. No distortion of lower symmetry was looked for, except any that an order of spins or orbitals brings, so the crystal may be unstable against one.", "The values with spin–orbit coupling rest on a further run, with no atom moved and the spins started along c. All the others leave it out. In our tests on six compounds, our DFT code and VASP differed by 0.01 eV per atom on average in the coupling's effect on the formation energy.", "The hull is built from a list of measured and predicted phases of these elements, in the same method. Most of those were relaxed by a learned potential and then loosely by DFT, which in a few left the potential's cell as it was.", "In our tests the cohesive energies of 22 transition metals missed by 0.4 eV per atom on average, and a compound carries its elements' errors in proportion.", "The states at the Fermi level are averaged over about 0.1 eV.", "A label such as Ta1 counts that element's sites, in the structure's order.", "The formation energy is relative to bcc Ta, antiferromagnetic δ-Mn (lower in r²SCAN than its usual form) and ferromagnetic bcc Fe.", "Our list of phases has no other structure of this formula, so none was compared.", "r²SCAN puts the magnetic metals Cr, Fe and Co too low in energy beside many of their compounds, so one that has been made can seem unstable, most of all where that element is among its competing phases. In our tests, the formation energies of CoSb, Co₂P, Zr₂Co, HfCo₂, FeGe, FeSi and Cr₃Si lay about 0.1 to 0.2 eV per atom above measured ones, but those of Pt's alloys with Cr or Fe (CrPt₃, FePt, FePt₃ and Fe₃Pt) lay about as far below.", "r²SCAN can give a metal moments that are too large, or that the real one lacks, and can choose the wrong order."], "caution": "Some of these results are doubtful; see the notes after them.", "values": {"formation_energy_eV_per_atom": -0.094, "energy_above_hull_meV_per_atom": 27, "cohesive_energy_eV_per_atom": 5.87, "band_gap_eV": 0.0, "states_at_fermi_level_per_eV_per_atom": 0.48, "unenhanced_sommerfeld_coefficient_mJ_per_K2_per_mol_of_atoms": 1.14, "density_g_per_cm3": 13.86, "volume_Å3_per_atom": 14.15, "magnetic_order": "ferromagnetic", "kind_of_order_is_decided_in_this_method": false, "net_moment_μB_per_formula_unit": 0.78, "formation_energy_with_spin_orbit_eV_per_atom": -0.11, "band_gap_with_spin_orbit_eV": 0.0, "states_at_fermi_level_with_spin_orbit_per_eV_per_atom": 0.48, "dimensions_of_bonding": 3, "is_polar": false, "nearest_neighbours_Å": {"Ta–Mn": 2.63, "Ta–Fe": 2.64}, "neighbours": {"Ta1": "8 Mn at 2.64 Å and 6 Ta (4 at 3.04 and 2 at 3.05 Å)", "Ta2": "4 Mn at 2.63 Å, 4 Fe at 2.64 Å and 6 Ta at 3.05 Å", "Ta3": "6 Mn (2 at 2.63 and 4 at 2.64 Å), 2 Fe at 2.65 Å and 6 Ta (2 at 3.04 and 4 at 3.05 Å)", "Mn1": "8 Ta (4 at 2.63 and 4 at 2.64 Å) and 6 Mn at 3.05 Å", "Mn2": "8 Ta (2 at 2.63 and 6 at 2.64 Å), 2 Fe at 3.04 Å and 4 Mn at 3.05 Å", "Fe": "8 Ta (4 at 2.64 and 4 at 2.65 Å), 4 Mn at 3.04 Å and 2 Fe at 3.05 Å"}, "lowest_mixture_of_other_formulas": [{"formula": "TaMn", "space_group": "Pm-3m", "share_of_atoms": 0.75, "formation_energy_eV_per_atom": -0.131, "structure_is_by_analogy": true}, {"formula": "Ta7Fe6", "space_group": "R-3m", "share_of_atoms": 0.125, "formation_energy_eV_per_atom": -0.089, "structure_is_from": "the Materials Project"}, {"formula": "Ta6Fe7", "space_group": "R-3m", "share_of_atoms": 0.125, "formation_energy_eV_per_atom": -0.094, "structure_is_from": "the Materials Project"}], "energy_above_that_mixture_meV_per_atom": 27}, "structure": {"cell": {"a": 3.052, "b": 4.309, "c": 8.606}, "sites": [["Ta", "1a", 0, 0, 0], ["Ta", "1c", 0, 0, 0.5], ["Ta", "2r", 0, 0.5, 0.2488], ["Mn", "1f", 0.5, 0.5, 0], ["Mn", "2s", 0.5, 0, 0.2506], ["Fe", "1h", 0.5, 0.5, 0.5]], "relaxed_in": "r²SCAN", "before_relaxation": {"source": "a calculated one from the Alexandria database", "space_group": "Pmmm", "cell": {"a": 3.07, "b": 4.322, "c": 8.635}, "sites": [["Ta", "1a", 0, 0, 0], ["Ta", "1c", 0, 0, 0.5], ["Ta", "2r", 0, 0.5, 0.2488], ["Mn", "1f", 0.5, 0.5, 0], ["Mn", "2s", 0.5, 0, 0.2516], ["Fe", "1h", 0.5, 0.5, 0.5]]}}, "notes_on_the_results": {"notes": ["The relaxed crystal is itself among the listed phases, one from Alexandria.", "The magnetic order is undecided, since the lowest states are too close to rank with confidence."]}, "run_times": {"relaxation_and_ground_state": ["The learned potential PET-OMat, first guess at the structure, which DFT may not use (8 atoms): 11 s on 4 vCPUs (AMD EPYC).", "Our DFT code, r²SCAN single point, 13 runs (8 atoms): from 12 s (420 k-points, light settings) to 62 s (324 k-points, spin-polarised, light settings) on 4 vCPUs (AMD EPYC), summing to 5.0 min.", "Our DFT code, r²SCAN single point, 14 runs (spin-polarised): from 12 s (16 atoms, 210 k-points, light settings) to 44 s (16 atoms, 352 k-points) on 16 vCPUs (AMD EPYC), summing to 5.2 min.", "Our DFT code, r²SCAN relaxation, 4 runs (spin-polarised): from 12 s (8 atoms, 324 k-points, 5 steps) to 46 s (16 atoms, 352 k-points, 4 steps) on 16 vCPUs (AMD EPYC), summing to 1.7 min.", "Our DFT code, r²SCAN single point, 2 runs (8 atoms, spin-polarised, light settings): 67 s (324 k-points) and 68 s (360 k-points) on 4 vCPUs (AMD EPYC).", "Our DFT code, r²SCAN single point with band energies (8 atoms, 704 k-points, bands at 336 k-points, spin-polarised): 25 s on 16 vCPUs (AMD EPYC).", "Our DFT code, r²SCAN single point with density of states (8 atoms, 216 k-points, 1,728-point k-mesh for the density of states, spin-polarised): 13 s on 16 vCPUs (AMD EPYC).", "Our DFT code, r²SCAN+SOC single point with density of states (8 atoms, 216 k-points, 1,728-point k-mesh for the density of states): 43 s on 16 vCPUs (AMD EPYC).", "Together these used 2.7 vCPU-hours."]}}